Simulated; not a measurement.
{"formula": "UB4", "space_group": "P4/mbm", "property": "relaxed structure and ground state", "method": {"name": "SCAN", "program": "VASP 6.6.1", "in_general": "The crystal is relaxed with density functional theory in VASP, a plane-wave PAW code, using SCAN, a meta-GGA functional, with spin. DFT starts from a learned potential's guess (PET-MAD or PET-OMat) where that lies near the starting structure, and from the starting structure too where the guess goes far. A few collinear magnetic orders are tried wherever a moment survives, and the relaxation keeps the starting symmetry unless such an order lowers it. All this is at 0 K, for perfectly ordered crystals, without zero-point energy, spin–orbit coupling, a Hubbard U or long-range dispersion forces. VASP gives the energies, forces and stresses, and our own optimiser moves the atoms and the cell, with the stress corrected for the finite cutoff.", "caveats": ["The moments on uranium are the spins alone, without the orbital moment, which opposes the spin and is usually as large or larger. The real moments on uranium, and their order, may be quite different, and in many such metals they vanish.", "Spin–orbit coupling, which is left out, splits the 5f bands of uranium, and DFT can miss strong correlation in them, so the real states at the Fermi level may be quite different.", "In our first four compounds of uranium, SCAN in VASP lay unusually far from r²SCAN, by 0.6 to 0.9 eV per U and 3 to 5% in volume. We haven't checked whether that comes from the functional or from its PAW file, which was made for PBE."]}, "notes": ["The moments on uranium are the spins alone, without the orbital moment, which opposes the spin and is usually as large or larger. The real moments on uranium, and their order, may be quite different, and in many such metals they vanish.", "Uranium has no stable isotope, so this crystal is radioactive."], "caution": "Some of these results are doubtful; see the notes after them.", "structure": {"cell": {"a": 7.002, "c": 3.951}, "sites": [["U", "4g", 0.1885, 0.6885, 0], ["B", "4e", 0, 0, 0.1994], ["B", "4h", 0.4128, 0.9128, 0.5], ["B", "8j", 0.0385, 0.1785, 0.5]], "relaxed_in": "SCAN", "starting_structure": "a measured one from the Crystallography Open Database", "before_relaxation": {"space_group": "P4/mbm", "cell": {"a": 7.08, "c": 3.978}, "sites": [["U", "4g", 0.19, 0.69, 0], ["B", "4e", 0, 0, 0.213], ["B", "4h", 0.414, 0.914, 0.5], ["B", "8j", 0.042, 0.174, 0.5]]}}, "values": {"volume_Å3_per_atom": 9.69, "density_g_per_cm3": 9.64, "formation_energy_eV_per_atom": -0.418, "band_gap_eV": 0.0, "magnetic_order": "antiferromagnetic", "net_spin_moment_μB_per_formula_unit": 0.0, "largest_atomic_spin_moment_μB": 1.47}, "measured": ["Measured at an unlisted temperature: a = 7.080 Å and c = 3.978 Å (Blum and Bertaut, Acta Crystallographica, 1954; COD 1008113). The relaxed volume is 2.9% smaller. In the measured cell, the relaxed fractional coordinates put every atom within 0.06 Å of its measured place."], "notes_on_the_results": {"notes": ["Relaxed UB₄: space group P4/mbm, 20 atoms in the primitive cell, 9.69 Å³ per atom, 9.64 g/cm³", "Neighbours: U has 18 B at 2.67 to 2.97 Å and 5 U (4 at 3.61 and 1 at 3.73 Å). B1 has 5 B (1 at 1.58 and 4 at 1.75 Å) and 4 U at 2.67 Å. B2 has 3 B (2 at 1.68 and 1 at 1.73 Å) and 6 U (4 at 2.85 and 2 at 2.97 Å). B3 has 5 B (1 at 1.68, 2 at 1.75 and 2 at 1.81 Å) and 4 U (2 at 2.70 and 2 at 2.75 Å).", "Formation energy: −0.418 eV per atom, from α-U (space group Cmcm) and α-rhombohedral B (space group R-3m).", "Magnetism: antiferromagnetic, with no net moment. Spins are opposed in half of the U–U pairs at 3.61 Å and in none at 3.73 Å. The spins form alternating (110) layers, 1.2 to 1.9 Å apart. The moments within atomic spheres, whose radii are about 0.4 of each atom's shortest bond and so grow with it, are U ±1.47 and ±1.40; B2 ±0.04 and ±0.02 μB.", "This is the lowest state found from 12 collinear starts. On the structure relaxed from parallel spins, rougher runs with fewer k-points give the states these energies in meV per U, by the share of U–U pairs that are opposed: this order (half at 3.60 Å, none at 3.74 Å and none at 3.96 Å), −49; none at 3.60 Å, none at 3.74 Å and all at 3.96 Å, −47; half at 3.60 Å, all at 3.74 Å and none at 3.96 Å, −43; half at 3.60 Å, all at 3.74 Å and all at 3.96 Å, −38; all at 3.60 Å, none at 3.74 Å and all at 3.96 Å, −25; parallel, 0. With each relaxed and with the full k-points, this state lies 53 meV per U below parallel spins. The list leaves out further states, from −15.4 up.", "The fillings of the 5f orbitals in these states weren't compared, so some of the difference between them may not be a coupling of the spins. A test from parallel spins can end in the filling that they have here, and so can't rule that out.", "This order shifts atoms by up to 0.03 Å, which is averaged out in the structure above.", "Band gap (SCAN): none, so it is a metal. The density of states at the Fermi level, averaged over about 0.1 eV, is 0.57 per eV per atom. Spin–orbit coupling, which is left out, splits the 5f bands of uranium, and DFT can miss strong correlation in them, so the real states at the Fermi level may be quite different."]}, "run_times": {"this_calculation": ["VASP, SCAN single point, 8 runs (light settings): from 3.2 min (20 atoms, 24 k-points, spin-polarised) to 26 min (40 atoms, 64 k-points, spin-polarised) on 4 vCPUs (Intel Xeon), summing to 98 min.", "VASP, SCAN single point, 9 runs (spin-polarised): from 5.4 min (20 atoms, 224 k-points) to 35 min (40 atoms, 126 k-points) on 16 vCPUs, summing to 2.2 h.", "The learned potential PET-OMat, finite-difference Hessian to precondition DFT's relaxation, 4 runs: from 8 s to 10 s (both of those: 20 atoms) on 4 vCPUs (Intel Xeon), summing to 37 s.", "VASP, SCAN relaxation, 4 runs (spin-polarised): from 13 min (20 atoms, 90 k-points, 3 steps) to 70 min (40 atoms, 72 k-points, 4 steps) on 16 vCPUs (AMD EPYC), summing to 1.9 h.", "VASP, SCAN single point with band energies (40 atoms, 126 k-points, bands at 81 k-points, spin-polarised): 31 min on 32 vCPUs (Intel Xeon).", "Together these used 89 vCPU-hours."]}}